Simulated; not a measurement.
{"formula": "Ca3Pt4Cd8", "space_group": "Fm-3m", "property": "Bader charges", "method": {"name": "r²SCAN, with Bader's analysis of the density", "program": "our DFT code", "known_error": "In our tests on over 100 crystals, our DFT code's and VASP's mean charges of an element differed by 0.01 e in the median, and by about 0.3 e at most, in perchlorates, where our DFT code's match a calculation with all the electrons."}, "notes": ["Sites are numbered by element in the order of the structure's list, and are given only where an element's atoms differ by 0.05 e or more.", "A Bader charge is not an oxidation state: in a salt it's usually smaller, and in an alloy it also counts how the atoms share the space.", "Our own script averages the atoms' charges, and gives any maximum of the density on a bond between two like atoms of a non-metal or metalloid to those atoms.", "Electrons between the atoms, as in an electride, count as an atom's unless the density has a maximum there.", "The values leave out spin–orbit coupling."], "values": {"mean_charges_e": {"Ca": 1.4, "Pt": -1.31, "Cd": 0.13}, "charges_of_unlike_sites_e": {"Pt1": -1.79, "Pt2": -1.1, "Pt3": -1.27, "Cd1": 0.09, "Cd2": 0.17}, "mean_basin_volumes_Å3": {"Ca": 13.7, "Pt": 27.2, "Cd": 20.1}}, "structure": {"cell": {"a": 13.548}, "sites": [["Ca", "24e", 0.212, 0, 0], ["Pt", "4a", 0, 0, 0], ["Pt", "4b", 0.5, 0.5, 0.5], ["Pt", "24d", 0, 0.25, 0.25], ["Cd", "32f", 0.1649, 0.1649, 0.1649], ["Cd", "32f", 0.3806, 0.3806, 0.3806]], "relaxed_in": "r²SCAN", "starting_structure": "a measured one from the Crystallography Open Database"}, "ground_state": {"method": "r²SCAN", "program": "our DFT code", "energy_above_hull_meV_per_atom": 9, "magnetic_order": "none"}, "run_times": {"this_property": ["Our DFT code, r²SCAN single point with Bader charges (30 atoms, 6×6×6 k-mesh): 22 s on 16 vCPUs (Intel Xeon)."]}}